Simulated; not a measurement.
{"formula": "Ca2RhAu", "space_group": "P4/mmm", "property": "plasma frequency and Fermi velocity", "method": {"name": "r²SCAN", "program": "The DFT code and BoltzTraP2 26.3.1", "known_error": "In our tests on 28 metals, its plasma frequencies missed the measured ones by 13% in the median and were mostly too high, most of all in the magnets Fe and FeSn, at 1.7 and 2.6 times the measured."}, "notes": ["BoltzTraP2 interpolated the bands from 231 irreducible k-points. The sums over the Fermi surface are at 300 K, without spin–orbit coupling. The plasma frequency is Drude's, unscreened. All electrons are taken to have one mean free path λ, which isn't calculated. Correlations that make electrons heavier are left out."], "values": {"plasma_frequency_eV": 4.23, "rms_fermi_velocity_1e5_m_per_s": 7.63, "resistivity_times_mean_free_path_1e-16_ohm_m2": 22.3, "lowest_plasma_frequency_eV": 4.01, "highest_plasma_frequency_eV": 4.33, "resistivity_times_mean_free_path_along_best_axis_1e-16_ohm_m2": 21.8, "resistivity_times_mean_free_path_along_worst_axis_1e-16_ohm_m2": 23.4}, "structure": {"cell": {"a": 5.008, "c": 3.428}, "sites": [["Ca", "2e", 0, 0.5, 0.5], ["Rh", "1a", 0, 0, 0], ["Au", "1c", 0.5, 0.5, 0]], "relaxed_in": "r²SCAN", "starting_structure": "a calculated one from the Alexandria database"}, "ground_state": {"method": "r²SCAN", "program": "dft", "energy_above_hull_meV_per_atom": 80, "magnetic_order": "none"}, "notes_on_the_results": {"notes": ["The plasma frequency is 4.33 eV in the ab plane and 4.01 along c, with a root mean square of 4.23. On their own k-mesh, these sums have 0.25 states per eV and atom at the Fermi level.", "The resistivity times λ is 21.8 × 10⁻¹⁶ Ω m² in the ab plane and 23.4 along c, with a harmonic mean of 22.3."]}, "run_times": {"this_property": ["r²SCAN single point with band energies, 3 runs (4 atoms, 504 k-points): from 11 s (bands at 100 k-points) to 30 s (bands at 320 k-points) on 4 vCPUs (Intel Xeon), summing to 54 s.", "BoltzTraP2, band interpolation and Boltzmann transport, 2 runs (4 atoms, 4 bands): 9 s (100 irreducible k-points) and 9 s (231 irreducible k-points) on 4 vCPUs (AMD EPYC).", "Together these used 4.8 vCPU-minutes."]}}